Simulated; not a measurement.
{"formula": "Sc2TeS2", "space_group": "Immm", "property": "point defect", "of": {"defect": "interstitial Te"}, "method": {"name": "r²SCAN+rVV10 supercell at one k-point, searched from several starting structures in PBEsol, corrected for its size, and set against HSE06's band edges", "program": "VASP 6.6.1, with our DFT code for the band edges and the permittivity, and pydefect 0.10.1 for the correction"}, "notes": ["Charges from +4 to −2 were calculated, in a supercell of 50 atoms whose images lie 10.9 Å apart. There, at one mean-value k-point, away from Γ, VASP relaxed 32 defect structures with PBEsol, and then, with r²SCAN+rVV10, the best at each charge that the defect held. A relaxation stops, often at its first step in the second functional, once it is predicted to gain under 4 meV more in the first or 8 meV in the second, and that gain is counted. One that runs out of steps may have up to 50 meV left. The size correction (after Kumagai and Oba) uses a static permittivity of 17 to 24 by axis.", "The remaining notes are on the crystal's structure and ground state.", "Without spin–orbit coupling, a narrow gap in r²SCAN+rVV10 of a compound of Sb, Te, Hg or Tl can be too wide as well as too narrow."], "caution": "Some of these results are doubtful; see the notes after them.", "structure": {"cell": {"a": 3.9, "b": 5.079, "c": 12.531}, "sites": [["Sc", "4i", 0, 0, 0.1707], ["Te", "2b", 0, 0.5, 0.5], ["S", "4j", 0.5, 0, 0.3044]], "relaxed_in": "r²SCAN+rVV10", "starting_structure": "a calculated one, made by putting other elements into a structure from the Materials Project or the Crystallography Open Database and relaxing it with the learned potential PET-OMat"}, "values": {"host_band_gap_eV": 1.53, "stable_charges": [0], "transition_levels": [], "formation_energy_with_fermi_level_at_valence_band_top_eV": {"+4": 0.47, "+3": 0.69, "+2": 0.89, "+1": 0.78, "0": 0.45}, "formation_energy_with_fermi_level_in_mid_gap_eV": 0.45, "growth_for_these_energies": {"favours_the_defect": "most", "chemical_potentials_from_elements_at_0_K_eV": {"Te": 0.0}, "in_equilibrium_with": ["the phases into which the crystal would decompose, in its place", "elemental Te"]}, "opposite_growth": {"chemical_potentials_from_elements_at_0_K_eV": {"Te": -0.54}, "in_equilibrium_with": ["the phases into which the crystal would decompose, in its place", "solid Sc₂S₃ from the Materials Project", "solid Sc₂Te₃ from the Materials Project", "solid Sc₃S₄ (structure by analogy)"], "adds_to_formation_energy_eV": 0.54}}, "ground_state": {"method": "r²SCAN+rVV10", "program": "our DFT code", "energy_above_hull_meV_per_atom": 25, "magnetic_order": "none"}, "notes_on_the_results": {"notes": ["Aligned by the mean electrostatic potential, HSE06's valence-band top lies 0.19 eV below r²SCAN+rVV10's, and its conduction-band bottom 0.28 eV above r²SCAN+rVV10's, whose gap is 1.05 eV with the supercell's settings. These values leave out spin–orbit coupling, which narrows the ground state's gap by 0.08 eV. Unless it is said below, a deep level stays put while those edges move, so its depth changes by that edge's shift.", "The defect is neutral at every Fermi level, with no level in the gap. No positive state was found to be stable in the gap (though the crossing (+4/0) lies only 0.01 eV inside the valence band).", "At a charge of 0, it has 1 Te at 2.79 Å and 4 Sc at 3.06 to 3.10 Å, and one Te atom has moved 1.4 Å away from it.", "At a charge of +4 it or the atoms near it can rearrange, but the best such structure that was found misses being stable by 0.02 eV where it comes nearest: it has 2 S at 2.61 Å and 4 Te at 3.08 Å.", "These energies put the crystal 25 meV per atom above its competing phases of other formulas, which is within the functional's error, so it is taken as level with them, which narrows the chemical potentials' range or fixes them.", "At a charge of +4 at least one starting structure didn't settle, or rearranged the whole cell, and is left out.", "At a charge of +1, where it isn't stable, the last carriers may be the band's own, which only so small a cell holds near the defect. The size correction reaches 2.5 eV, so the energy at a charge of +4 and +3 is less sure. Only its likeliest places were calculated, so a lower one may have been missed. Only the nearest neighbours are listed, so longer bonds may be left out."], "on_the_method": {"known_error": "This sort of defect wasn't checked systematically, but donors' levels deeper than 0.1 eV were 0.4 eV from measured ones on average, and anion vacancies' 0.6 eV; formation energies were 0.5 eV off for Schottky and Frenkel pairs, nearly all in halides, and a like calculation of neutral oxygen vacancies was 0.8 eV off."}}, "run_times": {"this_property": ["Our DFT code, r²SCAN single point, 2 runs (5 atoms): 5 s (72 k-points) and 12 s (320 k-points) on 4 vCPUs (AMD EPYC).", "Our DFT code, r²SCAN single point with band energies, 3 runs (5 atoms, 72 k-points): from 7 s (bands at 12 k-points) to 46 s (bands at 109 k-points) on 4 vCPUs, summing to 61 s.", "Our DFT code, HSE06 single point with band energies (5 atoms, 144 k-points, bands at 6 k-points): 1.8 min on 16 vCPUs (Intel Xeon).", "Our DFT code, r²SCAN single point with band energies (5 atoms, 243 k-points, bands at 4 k-points): 4 s on 4 vCPUs (AMD EPYC 9R45).", "Our DFT code, r²SCAN DFPT Γ-point phonons, permittivity and Born charges with their ground state (5 atoms, 144 k-points, 576-point k-mesh for the density and further k-points of its own for the field's response): 1.9 min on 4 vCPUs (Intel Xeon Platinum 8375C).", "pydefect, finite-size charge corrections, 28 runs: 1 to 5 s each on 4 vCPUs, summing to 86 s.", "Its runs, timed or not, include those on the perfect crystal, and any on an element, but not those behind its hull of competing phases."]}}